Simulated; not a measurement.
{"property": "adsorption energy", "adsorbate": "BuOH", "adsorbate_name": "butanol", "adsorbate_formula": "C4H10O", "surface": "bare Ru(0001)", "series": ["Adsorption of water and the alcohols, ROH, on bare Ru(0001), changing the group R", "Adsorption of butyl compounds, BuX, on bare Ru(0001), changing the head group X", "Adsorption of BuOH on the close-packed faces of bare metals, changing the metal", "Adsorption of BuOH on the metals, nitrides and oxides that meet in selective deposition, changing the surface", "Adsorption of BuOH on Ru(0001), changing how the surface is ended"], "definition": "The energy of the slab with one adsorbate, less those of the relaxed clean slab and the free adsorbate, so that a negative one means binding. It has no zero-point, thermal or spin–orbit term.", "method": "Plane-wave PAW DFT, with a dipole correction and Gaussian smearing of 0.2 eV, extrapolated to none. r²SCAN+rVV10 relaxed the slabs at a cutoff of 570 eV with a shifted 2×2 mesh, and their energies are single points with a shifted 3×3 mesh. rev-vdW-DF2 and vdW-DF2 each relaxed the lowest structure and its references again, with no search of its own (so a looser form may be lower in it) and with the slab scaled to its own lattice, at 510 eV (570 for vdW-DF2). The free adsorbate is in a box, at Γ with 0.01 eV of smearing, relaxed from a conformer that the learned potential OrbMol chose. The DFT code's cutoffs are the middle of a smooth edge, and its single points have its search for lower electronic states. The slab's runs have no spin.", "slab": "The slab was cut from the bulk crystal, with 4 atomic layers. The lowest 2 are held at the bulk's places. Its cell has 64 Ru, and one adsorbate on one side, which is 0.99 per nm².", "search": "The learned potential PET-MAD with D3 and another learned potential proposed poses from 240 starts and 48 further moves. DFT took a few steps in 10 trials, and went on to relax 4. The search was for the whole molecule, and didn't look for its reactions, whose products may lie much lower. Starts were put in contact, so a barrier may lie between the gas and a structure here.", "known_errors": "Against 16 measured energies of NH₃ and small organic molecules on Cu, Ag, Au and Pt, r²SCAN+rVV10 failed our check. It missed them by 0.22 eV on average (31% of their mean), always binding too strongly, and changes between like cases by 0.22 eV (42%). The other methods' errors in the energies were 11% in rev-vdW-DF2, 34% in vdW-DF2 and 55% in RPBE (4 cases). Against the RPA on its own structures, on Cu, Ru, Mo and TiN, r²SCAN+rVV10 bound molecules more strongly by 0.42 eV on average (44%, in 38 cases), and atoms and radicals by 0.45 eV (12%, in 17). rev-vdW-DF2 did so by 21% and 13%. In 70 random cases, two searches that were at least as thorough as this one differed by over 0.05 eV in five (by up to 1.2 eV, or about 50%), and in a sixth only one of them found a minimum with the molecule whole. So a lower structure is missed in a few per cent or more. In 25 cases, 1.3 to 2 times the area moved the energy by 0.02 eV on average (1%), and 0.19 at most. On ten metallic faces two more held layers moved CO's and O's energies by 0.06 eV on average (2%), and by 0.13 at most.", "adsorption_energy_eV": {"r²SCAN+rVV10": -1.29, "rev-vdW-DF2": -1.06, "vdW-DF2": -0.79}, "agreement": "The 3 functionals agree on the sign. They span 0.50 eV, or 39% of r²SCAN+rVV10's value.", "log10_of_the_desorption_rate_per_s": {"about": "Only an estimate, which takes the binding energy for the barrier. Its prefactor of 1e16 per second is assumed, and could be off by two or three powers of ten. Each 0.1 eV of error in the energy is about another, and r²SCAN+rVV10 mostly binds too strongly, so the true rate is probably higher, and may lie outside the range. A reaction may come first.", "150 °C": {"r²SCAN+rVV10": 1, "range_over_the_functionals": [1, 7]}, "300 °C": {"r²SCAN+rVV10": 5, "range_over_the_functionals": [5, 9]}}, "in_r²SCAN+rVV10": {"geometry": {"about": "A bond here is a distance within 0.4 Å of the sum of two covalent radii, or 0.3 Å with H.", "binding": "Its O is bonded to 1 Ru of the surface.", "bonds_to_the_surface": {"adsorbate O (which had bonds to 1 C and 1 H) to surface Ru": {"ang": [2.24], "bond_index_ICOBI": [0.22]}}, "height_of_its_lowest_O_over_the_outermost_Ru_ang": 2.27, "its_most_changed_bonds_free_and_adsorbed_ang": {"C–O": [[1.427, 1.45]], "C–H": [[1.095, 1.115], [1.092, 1.106], [1.092, 1.101], [1.099, 1.095]], "O–H": [[0.96, 0.97]]}, "angles_free_and_adsorbed_deg": {"at its bonded O": [[108.3], [109.1]]}, "largest_move_in_the_slab_but_for_H_ang": {"Ru": 0.04}, "shortest_distance_to_its_periodic_images_ang": 5.36}, "parts_of_the_energy_eV": {"straining_the_slab": 0.04, "straining_the_adsorbate": 0.07, "between_its_periodic_images_without_the_slab": 0.0, "joining_the_two_in_those_shapes": -1.4}, "rVV10's_term_within_the_whole_eV": -0.54, "bader_charges_e": {"net_on_the_adsorbate's_atoms": 0.0, "at_its_closest_bonds_before_and_after": {"adsorbate O (which had bonds to 1 C and 1 H)": [-1.12, -1.13], "surface Ru": [-0.06, 0.12]}}, "dipole_of_the_free_adsorbate_debye": 1.44, "work_function_clean_and_covered_eV": [5.15, 3.99], "d_band_centre_of_the_clean_site_from_the_fermi_level_eV": {"Ru": -1.59}, "other_relaxed_structures": [{"binding": "Its O is bonded to 1 Ru of the surface.", "closest_bonds": ["adsorbate O (which had bonds to 1 C and 1 H) to surface Ru, 2.27 Å"], "energy_from_the_same_zero_eV": -1.24}], "structure": {"about": "In Å, from the slab's nearest atom, with z along the outward normal.", "cell_ang": [[10.788, 0.0, 0.0], [-5.394, 9.343, 0.0], [0.0, 0.0, 27.0]], "adsorbate": ["C -2.38 0.76 3.44", "C -1.09 1.55 3.31", "C 0.12 0.65 3.14", "C 1.45 1.36 3.16", "O 1.40 2.50 2.27", "H -2.38 0.14 4.34", "H -3.26 1.41 3.47", "H -2.51 0.08 2.58", "H -0.95 2.21 4.18", "H -1.16 2.24 2.45", "H 0.14 -0.12 3.92", "H 0.01 0.08 2.19", "H 1.67 1.74 4.16", "H 2.26 0.69 2.84", "H 2.22 3.01 2.36"], "nearest_atoms_of_the_slab": ["Ru 0.00 0.00 0.00", "Ru 1.35 2.36 0.04", "Ru -1.37 2.37 0.00", "Ru -2.70 0.02 0.00", "Ru 2.72 4.72 -0.01", "Ru 2.72 0.01 -0.01", "Ru 4.07 2.36 -0.01", "Ru -0.01 4.72 -0.01", "Ru 1.36 -2.31 0.00", "Ru -1.35 -2.32 0.00", "Ru -4.05 2.36 0.00", "Ru -2.69 4.70 0.00", "Ru -4.04 -2.32 0.00", "Ru -5.40 0.03 0.00"]}}, "as_the_other_functionals_relaxed_it": {"rev-vdW-DF2": {"lattice_longer_by_percent": 0.5, "bond_from_its_O_to_Ru_ang": 2.25}, "vdW-DF2": {"lattice_longer_by_percent": 3.6, "bond_from_its_O_to_Ru_ang": 2.38}}, "orbital_levels_from_the_vacuum_eV": {"about": "An empty level within 1.2 eV of the vacuum is left out.", "r²SCAN+rVV10": {"free_adsorbate": {"highest_filled": -6.48}}}, "runs_below": "They are those on the slab with its adsorbate, and any that ran out of memory. The references' had like inputs, and are left out with their warnings. The first steps were stopped after six on purpose, which the DFT code can call a failure.", "run_times": ["relaxations with a learned potential, and not DFT (79 atoms): 34 s on one shared H100.", "search for poses with the learned potential PET-MAD-S 1.6.0 and D3 (79 atoms): 857 s on 16 vCPUs (AMD EPYC).", "r²SCAN+rVV10 first steps from several poses in the DFT code, 3 runs (79 atoms): 455 to 935 s each on 8 vCPUs (AMD EPYC).", "r²SCAN+rVV10 relaxation, 3 runs (79 atoms): 401 to 566 s each on 8 vCPUs (AMD EPYC).", "r²SCAN+rVV10 single point, 2 runs (79 atoms): 432 to 847 s each on 8 vCPUs (AMD EPYC).", "rev-vdW-DF2 relaxation (79 atoms): 167 s on 8 vCPUs (AMD EPYC).", "rev-vdW-DF2 single point (79 atoms): 120 s on 8 vCPUs (AMD EPYC).", "vdW-DF2 relaxation (79 atoms): 568 s on 8 vCPUs (AMD EPYC).", "vdW-DF2 single point (79 atoms): 116 s on 8 vCPUs (AMD EPYC)."]}